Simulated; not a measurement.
{"formula": "CsLiHgS2", "space_group": "Cmme", "property": "point defect", "of": {"defect": "interstitial S"}, "method": {"name": "HSE06 supercell at one k-point, with the atoms held where r²SCAN+rVV10 left them after a search in PBEsol, and corrected for its size", "program": "VASP 6.6.1, with our DFT code for the band gap and the permittivities, and pydefect 0.10.1 for the correction"}, "notes": ["Charges from +2 to −2 were calculated, in a supercell of 50 atoms whose images lie 9.9 Å apart. There, at one mean-value k-point, away from Γ, VASP relaxed 16 defect structures with PBEsol, and then, with r²SCAN+rVV10, the best at each charge that the defect held. A relaxation stops, often at its first step in the second functional, once it is predicted to gain under 4 meV more in the first or 8 meV in the second, and that gain is counted. One that runs out of steps may have up to 50 meV left. The size correction (after Kumagai and Oba) uses a static permittivity of 7.2 to 9.1 by axis.", "Only its likeliest places were calculated, so a lower one may have been missed. Only the nearest neighbours are listed, so longer bonds may be left out.", "The remaining notes are on the crystal's structure and ground state.", "The gap in r²SCAN+rVV10 is typically 20 to 30% too narrow, by our tests.", "With spin–orbit coupling a gap in r²SCAN+rVV10 is usually too narrow, so it needn't be nearer the real one than the gap without."], "caution": "Some of these results are doubtful; see the notes after them.", "values": {"host_band_gap_eV": 3.49, "stable_charges": [2, 0, -2], "further_charges_may_be_stable": true, "transition_levels": [{"charges": "+2/0", "above_valence_band_eV": 0.54, "below_conduction_band_eV": 2.95}, {"charges": "0/-2", "above_valence_band_eV": 2.8, "below_conduction_band_eV": 0.69}]}, "structure": {"cell": {"a": 6.146, "b": 14.265, "c": 6.137}, "sites": [["Cs", "4g", 0, 0.25, 0.26], ["Li", "4a", 0.25, 0, 0], ["Hg", "4d", 0, 0, 0.5], ["S", "8m", 0, 0.1057, 0.7886]], "relaxed_in": "r²SCAN+rVV10", "starting_structure": "a guess, made by putting other elements into another crystal's structure, and relaxing or resizing it with learned potentials"}, "ground_state": {"method": "r²SCAN+rVV10", "program": "our DFT code", "energy_above_hull_meV_per_atom": 0, "magnetic_order": "none"}, "notes_on_the_results": {"notes": ["VASP then ran HSE06 on six of the defect's structures and on the perfect cell, with the atoms held. Those are the states that were stable in r²SCAN or might become so, and the hybrid hasn't tested any other charge. The valence-band top is the perfect cell's highest level, moved by r²SCAN's step from its k-point to the true top, and the gap of 3.5 eV is HSE06's by our DFT code. These values leave out spin–orbit coupling, which narrows the ground state's gap by 0.20 eV.", "As the Fermi level rises through the gap, the defect's charge goes from +2 to 0, then −2. (+2/0) lies 0.54 eV above the valence-band top and 2.95 eV below the conduction-band bottom. It takes more than one electron at once, but there the charge +1 lies 0.03 eV higher, so near that a negative U isn't shown. (0/−2) lies 2.80 eV above the valence-band top and 0.69 eV below the conduction-band bottom. It takes more than one electron at once (negative U), and there the charge −1 lies 0.25 eV higher.", "Counting from the valence-band top, the study from r²SCAN+rVV10's energies, in the same gap, has (+2/+1) at 0.34 eV; (+1/0) at 0.60 eV; (0/−2) at 2.77 eV.", "At a charge of −2, it has 1 Li at 2.32 Å, 2 Hg at 2.51 to 2.63 Å and 1 Cs at 3.07 Å, and one S atom has moved 1.5 Å away from it. At a charge of 0, it has 1 S at 2.08 Å and 1 Li at 2.28 Å, and one S atom has moved 0.8 Å away from it. At a charge of +2, it has 2 S at 2.07 Å, and one Cs atom has moved 0.8 Å away from it.", "HSE06 often makes so wide a gap too narrow, by a few tenths of an eV or, in the widest, by over 2 eV, so levels may lie further from one edge or both than is given, and one just inside the true gap may be missed.", "The remaining notes are on the crystal's structure and ground state.", "Learned potentials relaxed some other structures of this formula and put them higher, and DFT didn't calculate them, so one may still be lower."], "on_the_method": {"known_error": "This sort of defect wasn't checked systematically, but donors' levels deeper than 0.1 eV were 0.3 eV from measured ones on average, and anion vacancies' 0.5 eV."}}, "run_times": {"this_property": ["Our DFT code, r²SCAN single point, 2 runs (10 atoms): 8 s (36 k-points) and 15 s (144 k-points) on 4 vCPUs (Intel Xeon).", "Our DFT code, r²SCAN single point with band energies, 4 runs (10 atoms): from 5 s (90 k-points, bands at 4 k-points) to 22 s (36 k-points, bands at 64 k-points) on 4 vCPUs, summing to 54 s.", "Our DFT code, HSE06 single point with band energies (10 atoms, 36 k-points, bands at 4 k-points): 46 s on 16 vCPUs (AMD EPYC).", "Our DFT code, r²SCAN DFPT Γ-point phonons, permittivity and Born charges with their ground state (10 atoms, 36 k-points, further k-points of its own for the field's response): 15 s on 16 vCPUs (AMD EPYC).", "pydefect, finite-size charge corrections, 27 runs: 1 to 4 s each on 4 vCPUs (AMD EPYC), summing to 59 s.", "Its runs, timed or not, include those on the perfect crystal, and the semilocal search for the defect's structures."]}}